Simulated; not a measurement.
{"formula": "TaWIr2", "space_group": "P4/mmm", "property": "orbital make-up of the electronic states", "method": {"name": "r²SCAN, with Löwdin's projections of the states", "program": "our DFT code", "known_error": "In our tests on 61 crystals, our DFT code and VASP agreed within 0.05 eV on a centre and 1 point on a share nine times in ten, but another choice of orbitals often changes a share by 10 to 60% of itself, and typically moves a centre by 0.1 eV, or by 0.3 for an early metal's d and 0.7 for a metal's p."}, "notes": ["Our DFT code projects the states on free atoms' orbitals, made orthogonal by Löwdin's method, and our own script averages over energy, so counts and shares are approximate.", "A shell's centre is the mean energy of the middle 80% of its filled states, over all its element's atoms, and its marks are the means around their 10% and 90% points. Its count includes its share of the bonds, so a formally empty shell has one too.", "Energies are from the Fermi level, and states are counted down to −12 eV, or −17 for Ta 5d and W 5d. A shell may have gaps between its marks, so its centre is a mean and needn't be a level. Weight in a distant band can pull a mark far out, and the centre too.", "Densities of states are of both spins, and are converged to about 5%, except beside narrow peaks and in dips. Those at the Fermi level are averaged over about 0.1 eV, so beside a steep edge they take in its tail.", "The rest of the states lies in shells that aren't named, such as most elements' outer s, or in no orbital, as between the atoms. Most metals' empty p shells aren't projected on, so their neighbours' counts and shares take in part of that weight.", "These states are calculated without spin–orbit coupling, which would split Ir 5d, Ta 5d and W 5d."], "structure": {"cell": {"a": 3.969, "c": 3.892}, "sites": [["Ta", "1a", 0, 0, 0], ["W", "1c", 0.5, 0.5, 0], ["Ir", "2e", 0, 0.5, 0.5]], "relaxed_in": "r²SCAN", "starting_structure": "a calculated one from the Alexandria database"}, "values": {"filled_shells": {"Ta 5d": {"electrons_per_atom": 4.0, "centre_eV": -3.03, "lower_mark_eV": -6.0, "upper_mark_eV": -0.6}, "W 5d": {"electrons_per_atom": 4.9, "centre_eV": -2.91, "lower_mark_eV": -5.9, "upper_mark_eV": -0.5}, "Ir 5d": {"electrons_per_atom": 7.9, "centre_eV": -3.43, "lower_mark_eV": -5.8, "upper_mark_eV": -1.1}}, "states_at_the_fermi_level_per_eV_per_atom": 0.63, "mean_states_per_eV_per_atom_in_ranges_from_the_fermi_level": {"−1.5 to 0 eV": 0.97, "−0.3 to 0 eV": 0.75, "0 to 0.3 eV": 0.53, "0 to 1.5 eV": 0.52}, "shares_at_the_fermi_level_percent": {"W 5d": 37, "Ir 5d": 30, "Ta 5d": 22, "the rest": 11}, "states_at_the_fermi_level_per_eV_per_atom_of_its_element": {"Ta 5d": 0.55, "W 5d": 0.94, "Ir 5d": 0.38}}, "ground_state": {"method": "r²SCAN", "program": "our DFT code", "energy_above_hull_meV_per_atom": 67, "magnetic_order": "none"}, "notes_on_the_results": {"notes": ["Within 1.5 eV of the Fermi level the density of states, per eV and atom and averaged over about 0.1 eV, is highest (1.19) at −1.25 eV. Within 1.5 eV of the Fermi level it is lowest (0.36) at +0.70 eV."]}, "run_times": {"this_property": ["Our DFT code, r²SCAN single point with density of states (4 atoms, 9×9×9 k-mesh, 17×17×17 k-mesh for the density of states): 34 s on 4 vCPUs (Intel Xeon)."]}}